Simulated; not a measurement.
{"material": "amorphous SiO₂/largely crystalline HfO₂ with an oxide layer of 75% Nb and 25% B", "family": "dipole layers between amorphous silica and largely crystalline hafnia", "design": {"dopant": "Nb", "codopant": "B", "share": 25}, "added_cations_1e14_per_cm2": {"B": 1.81, "Nb": 5.44}, "method": "Learned potentials made this structure. NEP89 quenched the two films, and PET-MAD relaxed them, and then, with every mass set to 25 u, melted the middle of the stack at 5000 K, held it at 3200 K for 4.5 ps, cooled it to 1400 K in 9 ps and then to 100 K, and relaxed it. r²SCAN at 500 eV (PAW, Γ point, dipole correction) then relaxed it for up to 12 steps, towards 0.12 eV/Å. Atoms tagged 0 stayed where the potentials put them, and those tagged 2 moved as one body. The undoped stacks' and crystalline oxides' values were calculated beforehand in the DFT code, with the same PAW files. A threshold shift is the vacuum step of a blank, which is the same stack with a layer of HfO₂, less this stack's.", "check_against_measurements": "This method missed its check: for six elements, differences between mean shifts were 0.32 V off, where 0.25 was allowed and predicting no change gives 0.44. That supports a large change's direction, and not its size. The other quantities are unchecked. No measured shift was compared for B. No measured shift was compared for Nb.", "limits": "There is no silicon channel, gate metal or fixed charge, and the layer was put at the interface by hand. The potentials have no explicit long-range electrostatics. PET-MAD's energies favour large dipoles more than r²SCAN's do, so it probably exaggerates differences between layers. The slab's free faces can set its gap. The melt's height is fixed by an assumed volume for each oxide, which the added thickness mostly repeats.", "note": "This is one small glass. Its step scatters from glass to glass by 0.6 to 1.2 V, depending on the layer, so only the mean of many is a prediction. A state's shares are as the DFT code divides it among the atoms, and another division would give other shares.", "zero_of_the_shifts": "The blank only adds HfO₂ to HfO₂, which should shift nothing, yet its vacuum step lies 0.26 ± 0.05 V from that of the stack with no layer, for an unknown cause. So the zero of these shifts is unsure by about that much, and those from the blank were mostly more negative than the measured ones. This layer's mean shift is negative from the blank and positive from the stack with no layer, so the calculation doesn't show which way it moves a threshold.", "threshold_shift_of_all_cells_V": {"mean": -0.247, "standard_error": 0.063, "cells": 122, "mean_from_the_stack_with_no_layer": 0.011}, "r2SCAN": {"vacuum_step_hafnia_less_silica_eV": -0.156, "slab_gap_eV": 3.301, "highest_filled_state_shares": {"Si": 0.0, "O": 0.95, "Hf": 0.05, "Nb": 0.0, "B": 0.0}, "lowest_empty_state_shares": {"Si": 0.03, "O": 0.33, "Hf": 0.01, "Nb": 0.64, "B": 0.0}, "threshold_shift_V": -1.372, "largest_force_left_eV_per_angstrom": 0.111, "dopants": {"B": {"effective_coordination_number": 2.98, "oxygen_bond_angstrom": 1.365, "share_of_its_oxygens_on_Si": 0.67, "share_of_its_oxygens_on_Hf": 0.33}, "Nb": {"effective_coordination_number": 4.87, "oxygen_bond_angstrom": 1.929, "share_of_its_oxygens_on_Si": 0.38, "share_of_its_oxygens_on_Hf": 0.38}}, "Si_O_Si_bridges": 41, "oxygens_on_one_Si": 13, "O_O_bonds": 0}, "structure_from_the_learned_potentials": {"cell_angstrom": [10.5, 10.5, 30.0], "elements": "Si O O O O O O O O O Si O Si O O Si Si Si O O O O Si O O O O O Si O O Si O O O Si Si O O O O O O O O Si O Si O O Si Si Si O Si Si Si Si O O Si O O Si O O O Si O O Si O O O Hf Hf Hf O O Hf Hf O O O O Hf O O O Hf O O Hf O O O Hf O O Hf Hf Hf O Hf O O O O Hf O Hf O O O Hf Hf O O O O Hf O Hf O Hf O O O O Hf O O O O O O O Hf O O O O Hf Hf O Nb O O O B O O O Nb Nb O Nb O O Nb O O B O O O Nb O O O", "tags": "10111111100010110000100100100100111111000100100010111111100011001100011121121111111122221112121212122121122122222111212221212212122211211121122211111111111111111111111111", "positions_angstrom": [[4.34, 4.804, 12.48], [1.604, 3.578, 8.908], [7.038, 3.115, 10.671], [5.847, 5.909, 17.136], [6.852, 1.327, 12.518], [8.659, 0.297, 10.547], [5.703, 9.651, 13.534], [4.378, 5.681, 11.09], [5.329, 9.215, 10.916], [5.848, 6.997, 9.27], [1.526, 3.075, 7.374], [8.261, 9.441, 5.643], [5.922, 2.227, 11.524], [1.726, 1.472, 7.309], [8.313, 5.162, 11.79], [8.508, 3.656, 11.166], [8.939, 3.014, 6.29], [4.393, 4.19, 7.316], [9.164, 0.213, 7.766], [5.529, 4.785, 6.258], [4.917, 1.282, 10.633], [5.599, 0.946, 6.472], [9.341, 0.075, 6.149], [1.444, 8.52, 13.068], [7.541, 5.536, 7.828], [2.897, 3.779, 6.711], [2.839, 4.84, 13.104], [0.413, 10.182, 5.887], [8.28, 0.438, 9.087], [0.911, 4.474, 11.482], [4.138, 5.215, 8.549], [7.196, 8.347, 6.276], [9.627, 3.478, 9.945], [6.969, 7.571, 12.132], [9.606, 7.495, 12.231], [0.222, 8.65, 11.994], [2.085, 8.811, 9.548], [5.201, 5.357, 13.758], [1.435, 9.415, 8.127], [3.192, 10.084, 6.239], [8.231, 4.339, 5.586], [10.134, 10.14, 12.349], [5.116, 2.912, 8.012], [6.744, 0.899, 8.802], [8.408, 6.95, 9.983], [7.1, 5.345, 6.268], [7.702, 2.66, 7.313], [7.386, 6.855, 8.771], [2.26, 0.482, 12.655], [7.171, 6.848, 5.588], [0.741, 3.353, 10.304], [4.349, 6.398, 9.621], [1.366, 4.188, 13.038], [4.902, 3.306, 12.198], [4.458, 10.32, 10.101], [8.298, 6.789, 11.601], [5.65, 8.539, 12.354], [1.708, 10.411, 6.87], [7.702, 8.119, 7.805], [9.097, 1.572, 5.498], [4.874, 6.826, 14.361], [3.179, 9.564, 14.813], [4.488, 10.1, 8.468], [6.295, 1.896, 7.61], [3.14, 7.52, 9.429], [0.803, 8.459, 10.478], [5.653, 8.899, 6.293], [4.717, 10.113, 6.859], [10.487, 3.394, 6.8], [1.298, 1.94, 10.951], [1.963, 9.884, 13.805], [2.892, 9.99, 10.316], [4.685, 5.951, 24.502], [1.149, 5.992, 20.836], [5.22, 5.681, 19.041], [6.124, 9.454, 22.975], [10.382, 2.579, 19.126], [0.991, 0.8, 18.909], [3.608, 6.118, 20.263], [7.738, 0.714, 20.297], [2.355, 7.777, 20.308], [3.363, 8.16, 18.395], [6.402, 2.377, 20.881], [6.383, 5.881, 20.784], [2.244, 5.953, 24.451], [0.874, 2.454, 22.97], [9.936, 9.453, 24.502], [5.009, 0.704, 22.684], [9.953, 10.291, 16.78], [5.04, 2.396, 19.323], [8.955, 2.385, 20.648], [10.258, 7.704, 22.688], [5.027, 9.541, 19.116], [5.01, 7.702, 22.689], [4.981, 9.449, 16.843], [10.26, 4.204, 22.686], [10.498, 9.583, 18.731], [2.244, 2.454, 24.443], [8.475, 6.906, 18.387], [8.79, 4.202, 24.079], [6.127, 2.453, 22.98], [7.824, 4.161, 20.417], [9.936, 5.953, 24.502], [7.626, 7.644, 20.299], [3.651, 9.421, 20.607], [5.01, 4.202, 22.688], [2.285, 0.701, 22.488], [1.5, 9.282, 16.869], [0.875, 5.954, 22.976], [2.244, 9.457, 24.449], [3.537, 4.201, 24.076], [7.495, 2.456, 24.458], [7.538, 4.199, 22.495], [3.662, 2.465, 20.767], [2.55, 4.256, 20.383], [10.31, 5.866, 19.152], [7.537, 0.708, 22.495], [1.152, 2.463, 20.83], [7.536, 7.703, 22.494], [4.685, 9.452, 24.499], [3.538, 0.701, 24.074], [9.199, 1.485, 14.565], [6.124, 5.952, 22.978], [8.144, 9.771, 14.02], [3.539, 7.702, 24.077], [7.494, 9.456, 24.449], [6.446, 9.472, 20.825], [2.287, 4.205, 22.49], [1.099, 9.512, 20.744], [8.789, 7.702, 24.078], [9.938, 2.452, 24.499], [10.258, 0.702, 22.684], [6.275, 0.705, 18.925], [0.371, 4.636, 14.247], [4.685, 2.45, 24.502], [3.916, 4.065, 18.802], [8.913, 6.011, 20.677], [2.451, 0.728, 20.389], [7.495, 5.954, 24.451], [3.789, 0.786, 18.833], [6.404, 4.005, 18.991], [2.287, 7.703, 22.493], [0.874, 9.453, 22.974], [8.79, 0.703, 24.078], [0.73, 7.722, 18.954], [6.739, 9.595, 15.165], [0.177, 5.608, 17.036], [1.133, 4.235, 19.004], [8.143, 3.372, 16.203], [1.69, 1.656, 12.255], [4.459, 7.617, 12.982], [8.832, 9.402, 19.857], [6.024, 7.715, 19.019], [8.648, 1.641, 16.457], [7.413, 6.824, 16.752], [8.486, 5.836, 15.633], [3.381, 8.602, 16.482], [8.801, 1.292, 18.409], [9.118, 4.197, 18.857], [8.73, 0.839, 12.882], [7.703, 8.691, 16.562], [6.204, 7.508, 15.025], [0.598, 10.008, 16.098], [6.99, 0.793, 16.016], [9.122, 2.643, 12.267], [1.529, 2.588, 13.235], [9.911, 4.446, 15.922], [3.707, 6.992, 15.515], [0.809, 10.404, 14.835], [10.443, 2.791, 16.844]]}, "structure_after_r2SCAN": {"cell_angstrom": [10.5, 10.5, 30.0], "elements": "Si O O O O O O O O O Si O Si O O Si Si Si O O O O Si O O O O O Si O O Si O O O Si Si O O O O O O O O Si O Si O O Si Si Si O Si Si Si Si O O Si O O Si O O O Si O O Si O O O Hf Hf Hf O O Hf Hf O O O O Hf O O O Hf O O Hf O O O Hf O O Hf Hf Hf O Hf O O O O Hf O Hf O O O Hf Hf O O O O Hf O Hf O Hf O O O O Hf O O O O O O O Hf O O O O Hf Hf O Nb O O O B O O O Nb Nb O Nb O O Nb O O B O O O Nb O O O", "tags": "10111111100010110000100100100100111111000100100010111111100011001100011121121111111122221112121212122121122122222111212221212212122211211121122211111111111111111111111111", "positions_angstrom": [[4.439, 4.798, 12.453], [1.604, 3.578, 8.908], [7.052, 3.124, 10.606], [6.066, 5.929, 16.9], [6.909, 1.32, 12.433], [8.68, 0.316, 10.538], [5.755, 9.706, 13.448], [4.448, 5.658, 11.061], [5.374, 9.223, 10.862], [5.848, 6.997, 9.27], [1.526, 3.075, 7.374], [8.261, 9.441, 5.643], [5.96, 2.219, 11.479], [1.726, 1.472, 7.309], [8.309, 5.17, 11.747], [8.514, 3.667, 11.128], [8.939, 3.014, 6.29], [4.393, 4.19, 7.316], [9.164, 0.213, 7.766], [5.529, 4.785, 6.258], [4.916, 1.287, 10.608], [5.599, 0.946, 6.472], [9.341, 0.075, 6.149], [1.564, 8.501, 12.931], [7.541, 5.536, 7.828], [2.897, 3.779, 6.711], [2.946, 4.879, 13.073], [0.413, 10.182, 5.887], [8.28, 0.438, 9.087], [1.007, 4.501, 11.414], [4.138, 5.215, 8.549], [7.196, 8.347, 6.276], [9.638, 3.523, 9.907], [7.06, 7.626, 12.07], [9.685, 7.448, 12.206], [0.287, 8.606, 11.925], [2.105, 8.782, 9.519], [5.345, 5.356, 13.694], [1.435, 9.415, 8.127], [3.192, 10.084, 6.239], [8.231, 4.339, 5.586], [10.227, 10.1, 12.237], [5.116, 2.912, 8.012], [6.744, 0.899, 8.802], [8.448, 6.952, 9.946], [7.1, 5.345, 6.268], [7.702, 2.66, 7.313], [7.386, 6.855, 8.771], [2.368, 0.511, 12.542], [7.171, 6.848, 5.588], [0.739, 3.366, 10.283], [4.365, 6.39, 9.616], [1.487, 4.219, 12.955], [4.956, 3.288, 12.18], [4.461, 10.32, 10.095], [8.358, 6.791, 11.566], [5.732, 8.567, 12.299], [1.708, 10.411, 6.87], [7.702, 8.119, 7.805], [9.097, 1.572, 5.498], [5.029, 6.831, 14.281], [3.312, 9.544, 14.625], [4.488, 10.1, 8.468], [6.295, 1.896, 7.61], [3.165, 7.504, 9.402], [0.814, 8.38, 10.401], [5.653, 8.899, 6.293], [4.717, 10.113, 6.859], [10.487, 3.394, 6.8], [1.272, 1.936, 10.905], [2.081, 9.876, 13.646], [2.902, 9.955, 10.302], [4.92, 6.008, 24.252], [1.39, 6.024, 20.598], [5.432, 5.726, 18.797], [6.359, 9.511, 22.726], [10.603, 2.632, 18.896], [1.199, 0.854, 18.683], [3.845, 6.164, 20.043], [7.957, 0.79, 20.056], [2.598, 7.808, 20.089], [3.593, 8.174, 18.191], [6.63, 2.432, 20.623], [6.61, 5.961, 20.52], [2.479, 6.01, 24.201], [1.109, 2.51, 22.72], [10.171, 9.51, 24.252], [5.244, 0.761, 22.434], [10.123, 10.354, 16.633], [5.258, 2.449, 19.068], [9.192, 2.46, 20.429], [10.493, 7.76, 22.438], [5.257, 9.593, 18.896], [5.245, 7.759, 22.439], [5.131, 9.536, 16.601], [10.495, 4.261, 22.436], [10.728, 9.607, 18.565], [2.479, 2.51, 24.194], [8.74, 7.011, 18.165], [9.025, 4.258, 23.829], [6.362, 2.51, 22.73], [8.049, 4.223, 20.173], [10.171, 6.009, 24.252], [7.859, 7.703, 20.054], [3.879, 9.471, 20.373], [5.244, 4.258, 22.438], [2.52, 0.757, 22.238], [1.66, 9.303, 16.692], [1.11, 6.01, 22.726], [2.479, 9.513, 24.199], [3.772, 4.257, 23.826], [7.73, 2.512, 24.208], [7.772, 4.255, 22.245], [3.9, 2.51, 20.515], [2.774, 4.3, 20.137], [10.547, 5.918, 18.929], [7.772, 0.765, 22.245], [1.395, 2.525, 20.582], [7.771, 7.759, 22.244], [4.92, 9.509, 24.25], [3.773, 0.758, 23.824], [9.377, 1.472, 14.421], [6.359, 6.008, 22.728], [8.192, 9.831, 13.861], [3.774, 7.758, 23.828], [7.729, 9.513, 24.199], [6.659, 9.515, 20.569], [2.522, 4.261, 22.24], [1.329, 9.568, 20.495], [9.024, 7.759, 23.828], [10.173, 2.508, 24.249], [10.493, 0.759, 22.434], [6.485, 0.748, 18.687], [0.459, 4.697, 14.102], [4.92, 2.507, 24.252], [4.133, 4.121, 18.56], [9.142, 6.072, 20.443], [2.68, 0.785, 20.142], [7.73, 6.011, 24.201], [4.002, 0.822, 18.587], [6.622, 4.064, 18.757], [2.522, 7.759, 22.244], [1.109, 9.51, 22.724], [9.025, 0.759, 23.829], [0.976, 7.76, 18.75], [6.786, 9.706, 15.084], [0.393, 5.686, 16.838], [1.359, 4.277, 18.757], [8.322, 3.46, 15.995], [1.76, 1.676, 12.18], [4.57, 7.609, 12.91], [9.056, 9.47, 19.663], [6.297, 7.78, 18.697], [8.84, 1.717, 16.26], [7.593, 6.937, 16.591], [8.674, 5.966, 15.485], [3.525, 8.634, 16.305], [8.967, 1.386, 18.211], [9.337, 4.266, 18.611], [8.807, 0.811, 12.757], [7.846, 8.823, 16.388], [6.348, 7.572, 14.891], [0.742, 10.037, 15.937], [7.133, 0.911, 15.845], [9.157, 2.669, 12.21], [1.67, 2.623, 13.148], [10.057, 4.523, 15.778], [3.85, 6.986, 15.42], [0.939, 10.404, 14.667], [10.623, 2.842, 16.64]]}, "run_times": ["melt and quench of 2 cells with the learned potential PET-MAD, 64 runs (170 atoms): 2,084 to 5,626 s each on 4 vCPUs (AMD EPYC, Intel Xeon).", "r²SCAN relaxation, 126 runs (170 atoms): 123 to 1,141 s each on 16 vCPUs (AMD EPYC, Intel Xeon).", "HSE06 single point, 4 runs (170 atoms): 560 to 1,243 s each on 16 vCPUs (Intel Xeon)."]}